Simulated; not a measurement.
{"formula": "K2PdH4", "space_group": "I4/mmm", "property": "band gap under pressure", "method": {"name": "r²SCAN, from cells of slightly less and more volume with the shape and atoms relaxed, at 0 K", "program": "dft", "known_error": "In our tests of r²SCAN on nine mostly stiff crystals without moments, the gap's dE/d ln V was on average 1.0 eV from the measured one and its dE/dP 7 meV per GPa, though a soft crystal's error per GPa can be many times that."}, "notes": ["The remaining notes are on the crystal's structure and ground state.", "The gap in r²SCAN is typically 20 to 30% too narrow, by our tests."], "caution": "Some of these results are doubtful; see the notes after them.", "structure": {"cell": {"a": 5.833, "c": 7.614}, "sites": [["K", "4d", 0, 0.5, 0.25], ["Pd", "2a", 0, 0, 0], ["H", "8h", 0.1996, 0.1996, 0]], "relaxed_in": "r²SCAN", "starting_structure": "a calculated one from the Materials Project"}, "values": {"gap_slope_with_pressure_meV_per_GPa": 48.4, "gap_slope_with_log_volume_eV": -0.79, "least_direct_gap_slope_with_log_volume_eV": -0.8, "hydrostatic_bulk_modulus_GPa": 16.2}, "ground_state": {"method": "r²SCAN", "program": "dft", "energy_above_hull_meV_per_atom": 0, "band_gap_eV": 3.04, "magnetic_order": "none"}, "notes_on_the_results": {"notes": ["With 2% less and more volume (steps of 0.02 in ln V), and the shape and atoms relaxed, the pressure changes by +0.34 and −0.31 GPa, which is a bulk modulus of 16.2 GPa. Each 1% of volume changes a by 0.37% and c by 0.26%.", "The r²SCAN gap changes by +16 meV when squeezed and by −16 meV when stretched, so dE/d ln V is −0.79 eV and dE/dP is 48.4 meV per GPa.", "The gap stays direct, so the least direct gap has nearly the same slope.", "A slope of under 1 eV in the volume is within the method's error, so even its sign is unsure."]}, "run_times": {"this_property": ["r²SCAN relaxation in a fixed cell, 5 runs (7 atoms, 7×7×7 k-mesh): from 7 s (1 step) to 11 s (2 steps) on 4 vCPUs (AMD EPYC), summing to 46 s.", "r²SCAN single point with band energies, 3 runs (7 atoms, 75 k-points): from 8 s (bands at 39 k-points) to 10 s (bands at 31 k-points) on 4 vCPUs (AMD EPYC), summing to 26 s.", "Together these used 4.8 vCPU-minutes."]}}